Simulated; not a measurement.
{"property": "binding of a point defect to a dislocation", "host": "Si", "host_structure": "diamond-cubic", "dislocation": "90° Shockley partial", "burgers_vector": "1/6⟨112⟩, 2.22 Å long", "line": "⟨110⟩", "glide_plane": "{111}", "form": "glide set, with the single-period reconstruction, which in r²SCAN lies 0.06 eV/Å above the lowest form found", "defect": "interstitial O", "series": ["Interstitials at the 90° Shockley partial (single period) in Si, by defect", "Interstitial O at the dislocations of Si, by dislocation", "Interstitial O at the 90° Shockley partial (single period) in diamond-cubic elements, by host"], "definition": "The defect's energy in the perfect crystal less that at its best place found at the core, each over the same cell without it, so that a positive value means attraction. The defect is defined by the atoms added and removed, and may take any shape. The main value has the Fermi level at the middle of each method's own gap, and on each side the charge that HSE06 makes stable there, among those found. The cores' own bands keep their filling.", "cell": "A periodic cell of 576 atoms, 15.4 Å long along the line, has two straight dislocations of opposite sign, joined by a ribbon of intrinsic stacking fault. Each lies 19 Å from the nearest other, and the cell was strained to cancel its mean stress, except along the line. One dislocation takes the defect.", "method": "Plane-wave PAW DFT in our DFT code, at 0 K, with no vibrations or spin–orbit coupling. Every run has a cutoff of 330 eV (the middle of its fade, and below the program's default for many elements) and Gaussian smearing of 0.01 eV. r²SCAN relaxed the structures, at its own lattice. The values in HSE06 and a dielectric-dependent r²SCAN hybrid (8.5% exact exchange, which is 1/ε∞ in r²SCAN) are single points on those. Each supercell's energy follows our DFT code's search for lower electronic states, magnetic ones included. The reference is a perfect supercell of 576 atoms with the same length along the line. Forces are under 0.02 eV/Å, at the k-point (¼, ¼, ¼). Charged cells have Kumagai and Oba's correction, with r²SCAN's static permittivity (a mean of 11.7), and the two cells are aligned by the potential at the atoms farthest from the cores. A charge counts only where our own test finds its carriers bound to the defect, and not spread through the cell or along a core. A carrier that only a hybrid's own relaxation would trap is missed.", "search": "At the core the learned potential PET-MAD made 96 relaxations, from unlike hollows and other places and from random leaps. At each charge of the main search another learned potential relaxed 76 starts. In 48 more in all, the interstitial had changed places with a near atom. DFT relaxed 8 structures: the lowest of those, and at other charges its own lowest. The perfect crystal was searched likewise, with 1 in DFT.", "known_errors": "This kind of calculation missed its small check against measurements. In Si, r²SCAN binds neutral O 44% and neutral B 90% more strongly than measured, and neutral Au 53% more weakly, though measurements average over sites. A weaker check of sites, mostly against images of nitride alloys, passed with 9 of 10: in eight cases in GaN, AlN and diamond (four from one experiment) r²SCAN puts the solute on the observed side of the core, as its size alone would, and in GaN it picks the dislocation that gathers more Al, but not the one that gathers more Mg. Binding energies in other hosts, and the charge levels, are unchecked. In 15 repeats, a cell with 1.8 times the atoms changed r²SCAN's binding by 0.025 eV (3%) on average, and by up to 0.08 eV (20%) for a charged dopant in GaAs. In 5, a longer line changed it by 0.016 eV (1%) on average. In 29 random cases, two searches from different seeds, one twice as wide and neither with exchanges of atoms, gave main values within 0.05 eV in 25. For a vacancy and an interstitial in SiC they differed by 0.6 and 0.7 eV (19 and 66%). In 6 cases the energy at some charge differed by over 0.1 eV, so the other charges and the levels are less sure. On 67 bindings in 14 semiconductors, r²SCAN in VASP differed by 0.024 eV (2%) on average, and at most by 0.18 eV (43%), for Cu in InP. That leaves out five in which VASP ended in another spin state, and those in which it gave no value. In 58 tests of r²SCAN, PBEsol and RPBE on small cells, these settings gave forces within 0.5% of those at 600 eV with the default cores.", "doubts": ["Some of these results are doubtful; see the notes after them."], "charge": {"at_the_core": 0, "in_the_perfect_crystal": 0}, "binding_energy_eV": {"r²SCAN": 0.94, "HSE06": 0.93, "dielectric-dependent r²SCAN hybrid": 0.95}, "agreement": "All find attraction. They span 0.02 eV, or 2% of their mean size.", "by_charge": {"+2": {"r²SCAN at the core": "leaves holes in a band", "r²SCAN in the perfect crystal": "not calculated"}, "0": {"r²SCAN at the core": "2 Si at 1.65 Å, 0.0 μB", "r²SCAN in the perfect crystal": "2 Si at 1.61 Å, 0.0 μB", "binding_eV": {"r²SCAN": 0.94, "HSE06": 0.93}}, "−2": {"r²SCAN at the core": "leaves electrons in a band", "r²SCAN in the perfect crystal": "not calculated"}}, "charge_levels": {"about": "Transitions between the charges that count, in eV above the perfect crystal's valence edge, so with no shallow, hydrogen-like ones. HSE06 has only the charges that r²SCAN makes stable in or near its gap, at the core or in the crystal. The core's are given only within the window in which the clean core stays neutral, as judged by the clean array's bands and by opening a bond to trap two carriers.", "r²SCAN": {"crystal's_gap": 0.77, "in_the_perfect_crystal": "none found", "window": [0.08, 0.59], "at_the_core": "none found", "binding_eV_with_the_Fermi_level_at_the_window's_ends": [0.94, 0.94]}, "HSE06": {"crystal's_gap": 1.15, "in_the_perfect_crystal": "none found", "window": [0.1, 0.98], "at_the_core": "none found", "binding_eV_with_the_Fermi_level_at_the_window's_ends": [0.93, 0.93]}}, "by_place": {"about": "r²SCAN's binding at each unlike place that it relaxed, with the charge 0 there and in the perfect crystal. ", "columns": ["x from the core's middle (Å)", "y", "the clean site's volume (% over the crystal's)", "nearest atoms", "binding (eV)"], "rows": [[-1.2, 0.4, 1.1, "2 Si at 1.65 Å", 0.94], [-0.4, 2.8, 4.2, "2 Si at 1.64 Å", 0.89], [1.4, 0.4, 0.7, "2 Si at 1.64–1.65 Å", 0.83], [1.0, 2.7, 4.8, "2 Si at 1.63–1.64 Å", 0.71]]}, "structures_in_r²SCAN": {"about": "Of the main states. Atoms are given in Å from the guest, with z along the line, and at the core y normal to {111}. The crystal's nearest neighbours are 2.36 Å apart. An interstitial's clean site is the six nearest atoms of the clean cell. A Löwdin charge depends on its basis, and suits only a comparison of the two places.", "clean_core": {"period_ang": 3.85, "in_7.70_ang_of_line": {"rings_of_3_4_5_or_7_atoms": {"5": 2, "7": 6}, "atoms_without_their_four_usual_neighbours": {}}, "shortest_and_longest_bonds_ang": {"Si–Si": [2.31, 2.45]}, "least_and_greatest_bond_angle_deg": [97, 134]}, "at_the_core": {"ang_from_the_core's_middle": 1.3, "side": "level with its middle", "clean_site's_Voronoi_volume_percent_over_the_crystal's": 1.1, "electron's_potential_energy_at_the_clean_site_over_the_far_atoms'_eV": -0.13, "nearest_atoms": "2 Si at 1.65 Å", "host_atoms_that_moved_over_0.3_bonds": 0, "Lowdin_charge_e": -0.79, "moment_added_to_the_cell_muB": 0.0, "atoms": ["O 0.00 0.00 0.00", "Si 0.28 -1.06 -1.23", "Si -0.96 0.13 1.34", "Si -0.58 2.44 1.53", "Si -0.88 -0.04 -2.92", "Si 0.14 -0.98 3.02", "Si 2.39 -0.96 2.01", "Si -0.24 -3.25 -0.58", "Si 2.53 -1.01 -1.94", "Si -0.52 2.28 -2.43", "Si 3.38 -0.04 0.01", "Si -3.19 -0.73 1.28", "Si -1.64 3.13 -0.49", "Si 3.01 2.30 -0.31", "Si 1.79 3.05 1.60", "Si -3.16 -0.74 -2.61", "Si 1.81 3.02 -2.28"]}, "in_the_perfect_crystal": {"nearest_atoms": "2 Si at 1.61 Å", "host_atoms_that_moved_over_0.3_bonds": 0, "Lowdin_charge_e": -0.81, "moment_added_to_the_cell_muB": 0.0, "relaxation_volume_from_the_cell's_pressure_ang3": 12.3, "atoms": ["O 0.00 0.00 0.00", "Si 0.61 -0.45 -1.42", "Si -0.90 0.61 1.19", "Si 0.36 -0.28 2.93", "Si 2.75 0.46 -1.22", "Si 0.46 -2.77 -1.21", "Si -0.77 2.93 0.92", "Si -3.03 -0.28 0.92", "Si -0.70 0.47 -3.10", "Si 2.59 0.49 2.74", "Si 3.71 -0.31 0.80", "Si 0.38 -2.63 2.74", "Si 1.51 -3.43 0.80", "Si 1.49 3.60 0.84", "Si 2.61 2.82 -1.10", "Si -2.92 -2.64 0.84", "Si -1.81 -3.43 -1.10", "Si -0.70 2.83 -3.00", "Si -1.83 3.62 -1.07", "Si -2.92 -0.31 -3.00", "Si -4.04 0.49 -1.07"]}}, "notes_on_the_results": {"doubts": ["The measured binding is 0.74 eV, and only 0.2 eV below 650 °C. r²SCAN's strongest at the two partials' lowest forms is 44% above the first."]}, "run_times": ["r²SCAN relaxation of the host alone in the dipole's cell, with a search for lower electronic states, in our DFT code (576 atoms): 340 s on 32 vCPUs (AMD EPYC).", "a search of a defect's sites and shapes, with the learned potential PET-MAD, 2 runs (576 atoms): 287 to 320 s each on 16 vCPUs (AMD EPYC).", "r²SCAN relaxation of the defect in the dipole's cell, with a search for lower electronic states, in our DFT code, 8 runs (577 atoms): 351 to 1,681 s each on 32 vCPUs (AMD EPYC, Intel Xeon).", "relaxations with a learned potential, and not DFT, 8 runs (577 atoms): 4 to 20 s each on one shared H100.", "HSE06 single point of the defect in the dipole's cell, with a search for lower electronic states, in our DFT code, 2 runs (577 atoms): 50 to 52 s each on one H100.", "HSE06 single point of the host alone in the dipole's cell, with a search for lower electronic states, in our DFT code (576 atoms): 47 s on one H200.", "r²SCAN relaxation of carriers that the clean core traps, in the dipole's cell, with a search for lower electronic states, in our DFT code, 2 runs (576 atoms): 328 to 1,663 s each on 32 vCPUs (AMD EPYC).", "dielectric-dependent r²SCAN hybrid single point of the defect in the dipole's cell, with a search for lower electronic states, in our DFT code (577 atoms): 69 s on one H100.", "dielectric-dependent r²SCAN hybrid single point of the host alone in the dipole's cell, with a search for lower electronic states, in our DFT code (576 atoms): 59 s on one H200.", "r²SCAN relaxation of the host alone in the perfect supercell, with a search for lower electronic states, in our DFT code (576 atoms): 321 s on 32 vCPUs (AMD EPYC).", "r²SCAN relaxation of the defect in the perfect supercell, with a search for lower electronic states, in our DFT code (577 atoms): 422 s on 32 vCPUs (AMD EPYC).", "HSE06 single point of the defect in the perfect supercell, with a search for lower electronic states, in our DFT code (577 atoms): 52 s on one H200.", "HSE06 single point of the host alone in the perfect supercell, with a search for lower electronic states, in our DFT code (576 atoms): 47 s on one H100.", "dielectric-dependent r²SCAN hybrid single point of the defect in the perfect supercell, with a search for lower electronic states, in our DFT code (577 atoms): 75 s on one H200.", "dielectric-dependent r²SCAN hybrid single point of the host alone in the perfect supercell, with a search for lower electronic states, in our DFT code (576 atoms): 56 s on one H200."]}